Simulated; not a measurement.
{"property": "migration barrier of a dopant or an impurity", "host": "MgO", "host_structure": "rock-salt", "guest": "Pt", "defect": "interstitial Pt", "charge": 2, "unpaired_electrons": 0, "choice_of_charge": "A rough first look in r²SCAN tried the charges +2, +1 and 0. This one was taken as the lowest of those over part of the gap. It needn't be the stable one at a given Fermi level.", "definition": "The highest point of the lowest path that was found on which the guest can travel without end in at least one direction, counted from the defect's lowest form (a form is a relaxed local minimum), at a fixed charge and spin. As for diffusion in equilibrium, the path needn't pass through that form, though a guest that starts there has to get out of it first. The guest may take a host atom's site while that atom stays beside it (within 3.3 Å for the lowest form, unless the path has a lower one, and about 4.7 Å on the way, or 0.3 Å more in the larger cell). It leaves out the energy to form the defect, and any trapping at others.", "method": "Plane-wave PAW DFT in our DFT code, on the host's r²SCAN lattice, with the supercell fixed and all atoms free. Forms were relaxed from many starts and joined by climbing-image elastic bands, in r²SCAN at 420 eV, in 128 sites with one mean-value k-point. The search then went on from its low forms and hops in 250 sites with the Γ point. In all it took 71 relaxations and 45 bands in r²SCAN. r²SCAN's barrier is from single points on the deciding structures, at 520 eV with one mean-value k-point. HSE06's adds to each of those the change from r²SCAN to HSE06 in the 128-site cell, where both relaxed the forms and the bands. HSE06 had no search of its own. The barrier has no spin polarisation. Single points at 420 eV, with the searches' k-points, then tested the lowest form and the highest saddle against r²SCAN's triplet and, if that lay under 2.5 eV above, against a start with opposite spins. Warnings about magnetism can come from those. A charged cell has a uniform background, and no correction, which would nearly cancel in a barrier. There is no zero-point, thermal, spin–orbit or added dispersion term.", "known_errors": "Against measured barriers of interstitials, r²SCAN missed 13 in covalent semiconductors, mostly silicon, by 0.11 eV on average (at worst 0.75 too low); 5 of H, Li and He in TiO₂, SnO₂ and In₂O₃ by 0.42 eV on average (at worst 1.15 too low); and 10 loosely measured ones, most in nitrides, by 0.43 eV on average (at worst 1.15 too low). HSE06 did about as well. None was of a halogen or in HfO₂, ZrO₂ or Al₂O₃, and a measured barrier can include trapping or be along a harder direction. The search can miss a lower form or path. A second one, with other random starts and twice the effort, moved 3 of 97 barriers by over 0.1 eV. VASP, on the same structures, came within 0.02 eV of 18 r²SCAN barriers of closed-shell defects in hosts with a gap, on average, and 0.11 at worst.", "migration_barrier_eV": {"r2SCAN": 0.8, "HSE06": 0.98}, "r2SCAN_barrier_is_for_travel": "in all three dimensions", "directions": {"about": "These are r²SCAN's as relaxed, and those by extent count from form A. Directions and planes are in the conventional cell, and stand for their equivalents, which together may span more dimensions than one path does. All but the lowest had a lighter search, and so are upper bounds.", "r2SCAN_barriers_by_extent_of_travel_eV": {"in all three dimensions": 0.78}}, "path": {"about": "Structures and energies here are r²SCAN's as relaxed, before the final single points, and energies count from form A. A letter stands for all of a form's copies by symmetry, and a hop may be taken either way. Up to five of the lowest forms are listed, with those on the path. Other atoms than those named may lie well off their sites.", "forms": {"A": {"r2SCAN_energy_eV": 0.0, "is": "Pt between the sites. Nearest to the guest are 4 O at 1.94 to 2.12 Å and 2 Mg at 2.23 Å."}, "B": {"r2SCAN_energy_eV": 0.78, "is": "Pt between the sites. Nearest to the guest are 3 O at 1.86 to 2.01 Å and 1 Mg at 2.27 Å."}}, "hops": [{"hop": 1, "between": ["A", "A"], "largest_moves": "Pt by 1.5 Å", "r2SCAN_energies_along_it_eV": [0.0, 0.57, 0.78, 0.65, 0.21, 0.0], "is_the_highest": true, "its_moments_or_occupations_change_on_the_way": true}], "a_sequence_of_hops_that_repeats": [1], "at_the_highest_saddle": "Nearest to the guest are 3 O at 1.87 to 2.01 Å and 1 Mg at 2.27 Å."}, "r2SCAN_as_relaxed_by_sites_in_the_supercell_eV": {"128": 0.74, "250": 0.78, "128, for the larger cell's form and saddle": 0.76}, "structures": {"about": "The cells are the host's r²SCAN ones. The atoms are those within 4.5 Å of the guest, in Å from it, as r²SCAN relaxed them. The saddle needn't lie beside the lowest form.", "space_group": "Fm-3m (225)", "conventional_cell_ang": [[4.204, 0.0, 0.0], [0.0, 4.204, 0.0], [0.0, 0.0, 4.204]], "supercell_ang": [[0.0, 10.511, 10.511], [10.511, 0.0, 10.511], [10.511, 10.511, 0.0]], "lowest_form": ["Pt 0.00 0.00 0.00", "O 0.00 -1.37 1.37", "O 0.00 1.37 -1.37", "O -1.69 0.91 0.91", "O 1.69 -0.91 -0.91", "Mg 0.26 1.57 1.57", "Mg -0.26 -1.57 -1.57", "Mg -2.12 1.11 -1.18", "Mg -2.12 -1.18 1.11", "Mg 2.12 1.18 -1.11", "Mg 2.12 -1.11 1.18", "O -2.16 -1.17 -1.17", "O 2.16 1.17 1.17", "Mg 0.01 3.30 -1.09", "Mg -0.01 1.09 -3.30", "Mg 0.01 -1.09 3.30", "Mg -0.01 -3.30 1.09", "O 0.03 3.34 1.07", "O 0.03 1.07 3.34", "O -0.03 -1.07 -3.34", "O -0.03 -3.34 -1.07", "O -2.11 3.19 -1.05", "O -2.11 -1.05 3.19", "O 2.11 1.05 -3.19", "O 2.11 -3.19 1.05", "Mg 2.07 -1.02 -3.24", "Mg 2.07 -3.24 -1.02", "Mg -2.07 3.24 1.02", "Mg -2.07 1.02 3.24", "O -2.12 1.05 -3.21", "O -2.12 -3.21 1.05", "O 2.12 3.21 -1.05", "O 2.12 -1.05 3.21", "Mg -2.19 -1.05 -3.28", "Mg -2.19 -3.28 -1.05", "Mg 2.19 3.28 1.05", "Mg 2.19 1.05 3.28", "O -4.16 -1.04 1.04", "O -4.16 1.04 -1.04", "O 4.16 1.04 -1.04", "O 4.16 -1.04 1.04", "Mg -4.20 -1.08 -1.08", "Mg 4.20 1.08 1.08"], "highest_saddle": ["Pt 0.00 0.00 0.00", "O 1.54 -0.84 0.66", "O -1.11 1.63 0.32", "O -1.03 -0.41 -1.68", "Mg -1.60 -1.20 1.07", "Mg 1.45 1.85 0.45", "Mg 1.40 -0.59 -1.90", "O 1.25 1.60 -1.69", "Mg -1.01 1.69 -1.78", "O -0.94 -0.58 2.70", "Mg 1.22 -0.60 2.66", "O -0.94 -2.83 0.46", "Mg 1.21 -2.79 0.48", "O 1.17 1.54 2.47", "Mg -0.94 1.54 2.57", "Mg -0.92 -2.70 -1.64", "O -3.21 -0.56 0.45", "O 1.18 -2.62 -1.65", "Mg -3.12 1.55 0.42", "Mg 3.45 -0.59 0.46", "Mg -3.11 -0.53 -1.65", "O 3.36 1.56 0.44", "O 3.34 -0.56 -1.67", "O -3.08 1.57 -1.69", "Mg -0.94 3.72 0.42", "O 1.18 -2.72 2.60", "O 1.19 3.73 0.43", "Mg -0.93 -0.53 -3.82", "Mg -0.85 -2.84 2.72", "O 1.19 -0.55 -3.81", "Mg 3.35 1.57 -1.69", "O -0.92 3.69 -1.68", "O -0.92 1.57 -3.78", "Mg -3.21 -0.49 2.72", "O 3.32 -0.56 2.58", "Mg 1.20 3.70 -1.70", "O -3.04 1.53 2.55", "Mg 1.20 1.58 -3.79", "Mg -3.21 -2.84 0.38", "O 3.34 -2.71 0.45", "O -3.03 -2.66 -1.64", "Mg 3.33 1.54 2.57"]}, "warnings_in_any_run_including_those_set_aside": {"cutoff_below_recommended": "The cutoff of 420 eV is below the recommended 500 eV.", "changed_orbitals": "An atom's p, d or f electrons moved to other orbitals or atoms between two SCF runs.", "neb_electronic_states": "The barrier may be based on energies from two different electronic states.", "barrier_in_doubt": "The path is highest at an end point, so it has no barrier, to the accuracy of force_tolerance.", "neb_end_point": "The first end point is at least 0.010 eV higher than another geometry on the same side of the energy maximum, so the barrier from this end point is underestimated.", "lost_moment": "An atom or the cell lost its initial magnetic moment."}, "run_times": ["a first look at one charge, with several r²SCAN relaxations side by side, in our DFT code (129 atoms): 474 s on 16 vCPUs (AMD EPYC).", "a stretch of the search, which is many r²SCAN relaxations and elastic bands, in our DFT code, 3 runs (129 to 251 atoms): 1,191 to 6,945 s each on 16 vCPUs (AMD EPYC, Intel Xeon).", "r²SCAN single point, in our DFT code, 2 runs (129 atoms): 49 to 67 s each on 16 vCPUs (AMD EPYC, Intel Xeon).", "r²SCAN single point, at the higher cutoff and on the finer mesh, in our DFT code, 2 runs (251 atoms): 65 to 74 s each on 16 vCPUs (AMD EPYC).", "relaxations in r²SCAN and then in HSE06, in our DFT code (129 atoms): 142 s on 16 vCPUs (AMD EPYC).", "elastic bands in r²SCAN and then in HSE06, with their ends' relaxations, in our DFT code (129 atoms): 852 s on 16 vCPUs (AMD EPYC).", "HSE06 single point, in our DFT code (129 atoms): 114 s on 16 vCPUs (AMD EPYC).", "r²SCAN single points that test a closed shell against spin-polarised states, in our DFT code (251 atoms): 351 s on 16 vCPUs (AMD EPYC).", "r²SCAN and HSE06 single points that test a closed shell against spin-polarised states, in our DFT code, 2 runs (129 atoms): 446 to 756 s each on 16 vCPUs (AMD EPYC)."]}